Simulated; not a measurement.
{"formula": "LiAgNpCl6", "space_group": "P-31c", "property": "refractive index and optical absorption", "method": {"name": "r²SCAN+rVV10 by independent particles, moved to HSE06's gap, without excitons, local fields, phonons or spin–orbit coupling", "program": "dft", "known_error": "We have no test on magnets, and in our tests on 54 other crystals with direct gaps over 1.2 eV, it missed the refractive index measured below the gap by 3% on average."}, "notes": ["In a magnet one shift for all transitions is crude, and those within an ion's own shell, which colour many such crystals, are missing. With Np, spin–orbit coupling could lower the edge by anything from almost nothing to about 1.2 eV, and no value from this spectrum is corrected for that. If p, d or f levels of Np form a band edge, spin–orbit coupling mixes them, which can brighten a weak or forbidden transition, though not one that parity forbids. r²SCAN+rVV10 misplaces the f levels of Np, so the transitions from or to them are unreliable.", "Spin–orbit coupling, which is left out, splits a partly filled f shell, and may change the gap and this spectrum markedly.", "The onsets share the error of HSE06's gap. We have no test on such magnets, and in our tests on four magnetic dioxides of actinides HSE06 missed the measured gap by 0.3 eV on average.", "The remaining notes are on the crystal's structure and ground state.", "A partly filled 5f shell has several states in r²SCAN, and a calculation can end in one that is up to 0.1 eV per atom above the lowest, with another gap and another ranking of the magnetic orders.", "The ground state's moments on neptunium are the spins alone, without the orbital moments that spin–orbit coupling brings. The real moments on neptunium, and their order, may be quite different, or they may vanish.", "r²SCAN puts the filled 5f levels of neptunium too high and the empty ones too low, so the real gap may be much wider than r²SCAN's, as it was by 1.5 to 2 eV in our tests of three dioxides.", "With spin–orbit coupling a gap in r²SCAN+rVV10 is usually too narrow, so it needn't be nearer the real one than the gap without.", "r²SCAN+rVV10 can choose the wrong magnetic order, or give one to a crystal that really has none."], "caution": "Some of these results are doubtful; see the notes after them.", "values": {"refractive_index_at_long_wavelengths": 1.9, "electronic_permittivity": 3.6, "refractive_index_at_589_nm": 1.96, "refractive_index_at_589_nm_by_polarisation": {"across c": 1.96, "along c": 1.95}, "birefringence_at_long_wavelengths": 0.012, "birefringence_at_589_nm": 0.012, "abbe_number": 17, "onset_of_direct_absorption_at_1_per_μm_eV": 3.09, "onset_above_band_gap_eV": 0.02, "onset_of_direct_absorption_at_10_per_μm_eV": 3.61, "direct_absorption_at_589_nm_per_μm": 0, "efficiency_of_an_ideal_solar_cell_0.5_μm_thick_by_direct_absorption_percent": 3.5}, "structure": {"cell": {"a": 6.514, "c": 11.938}, "sites": [["Li", "2c", "1/3", "2/3", 0.25], ["Ag", "2b", 0, 0, 0], ["Np", "2d", "2/3", "1/3", 0.25], ["Cl", "12i", 0.0069, 0.3501, 0.1276]], "relaxed_in": "r²SCAN+rVV10", "starting_structure": "a calculated one from the Alexandria database"}, "ground_state": {"method": "r²SCAN+rVV10", "program": "dft", "energy_above_hull_meV_per_atom": 0, "magnetic_order": "antiferromagnetic"}, "notes_on_the_results": {"notes": ["Every transition is moved up by 1.48 eV, which makes the least direct gap 3.08 eV, as in HSE06. That is also its band gap.", "The transition across r²SCAN+rVV10's least direct gap is weak: its Kane energy 2|p|²/m is 0.02 eV, as a mean over polarisations. That is summed over the 2 transitions within about 0.03 eV of the lowest. The first transition at that point whose mean Kane energy is 1 eV or more lies 2.76 eV higher.", "The polarisations' onsets lie close together: their spread, from where one reaches 1 per μm to where all do, is 0.07 eV.", "Up to 10 eV, the mean ε₂, smoothed by 0.1 eV, has 5 peaks, of which the lowest in energy and the most prominent are 1.0 at 3.7 eV, 1.1 at 4.5 eV, 3.0 at 6.3 eV and 3.1 at 8.7 eV.", "Sunlight (AM1.5G) offers 1.5 mA/cm² above the band gap of 3.08 eV, of which a film 500 nm thick on a mirror, with no reflection at its front, absorbs 1.4. With only the radiative loss of a perfect absorber with that gap, a film's efficiency would be 3.5%.", "The order of its spins splits polarisations that the given structure makes alike, so the spread of the onsets is unsure, and the birefringence may owe something to that order.", "The remaining notes are on the crystal's structure and ground state.", "The ground state's band edges weren't searched for again with spin–orbit coupling, so its gap with that may be too wide."]}, "run_times": {"this_property": ["HSE06 single point with band energies, 2 runs (36 atoms, 8 k-points, bands at 4 k-points, spin-polarised): 13 to 20 min each on 32 vCPUs (Intel Xeon).", "PBEsol+U single point, with its SCF unconverged, 2 runs (36 atoms, 6 k-points, spin-polarised): 4.5 to 9.3 min each on 4 vCPUs (Intel Xeon).", "PBEsol+U single point (36 atoms, 6 k-points, spin-polarised): 1.8 min on 16 vCPUs (AMD EPYC).", "PBEsol+U single point (36 atoms, 6 k-points, spin-polarised): 39 s on 4 vCPUs (Intel Xeon).", "PBEsol+U search for the lowest filling of the orbitals (36 atoms, 6 k-points, spin-polarised, light settings): 13 min on 4 vCPUs (Intel Xeon).", "r²SCAN+rVV10 single point with independent-particle optics, 2 runs (36 atoms, 54 k-points, spin-polarised): 9.9 min (1 k-point for the optics, 110 empty bands) and 3.0 h (208 empty bands, k·p interpolation between the k-points) on 16 vCPUs (Intel Xeon).", "Together these used 71 vCPU-hours."]}}